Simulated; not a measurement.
{"formula": "Ti3Al", "space_group": "P6_3/mmc", "property": "relaxed structure and formation energy", "method": {"name": "r²SCAN", "program": "dft", "known_error": "On alloys and other crystals with few anions or none in our tests, it missed measured formation enthalpies by 0.05 eV per atom and volumes by 1.5% on average."}, "notes": ["A learned potential took the relaxation's first steps, and DFT finished it. No distortion of lower symmetry was looked for, except any that an order of spins or orbitals brings, so the crystal may be unstable against one.", "The hull is built from a list of measured and predicted phases of these elements, in the same method. Most of those were relaxed by a learned potential and then loosely by DFT, which in a few left the potential's cell as it was.", "In our tests the cohesive energies of 22 transition metals missed by 0.4 eV per atom on average, and a compound carries its elements' errors in proportion.", "The states at the Fermi level are averaged over about 0.1 eV.", "The formation energy is relative to ω-Ti (lower in r²SCAN than its usual form) and fcc Al."], "structure": {"cell": {"a": 5.747, "c": 4.631}, "sites": [["Ti", "6h", 0.8298, 0.6596, 0.25], ["Al", "2c", "1/3", "2/3", 0.25]], "relaxed_in": "r²SCAN", "before_relaxation": {"source": "a calculated one from the Materials Project", "space_group": "P6_3/mmc", "cell": {"a": 5.748, "c": 4.631}, "sites": [["Ti", "6h", 0.8299, 0.6598, 0.25], ["Al", "2c", "1/3", "2/3", 0.25]]}}, "values": {"formation_energy_eV_per_atom": -0.296, "energy_above_hull_meV_per_atom": 0, "cohesive_energy_eV_per_atom": 4.71, "band_gap_eV": 0.0, "states_at_fermi_level_per_eV_per_atom": 0.53, "unenhanced_sommerfeld_coefficient_mJ_per_K2_per_mol_of_atoms": 1.25, "density_g_per_cm3": 4.28, "volume_Å3_per_atom": 16.56, "magnetic_order": "none", "dimensions_of_bonding": 3, "is_polar": false, "nearest_neighbours_Å": {"Ti–Ti": 2.81, "Ti–Al": 2.83}, "neighbours": {"Ti": "8 Ti (2 at 2.81, 4 at 2.87 and 2 at 2.93 Å) and 4 Al (2 at 2.83 and 2 at 2.87 Å) [anticuboctahedron]", "Al": "12 Ti (6 at 2.83 and 6 at 2.87 Å) [anticuboctahedron]"}, "lowest_mixture_of_other_formulas": [{"formula": "Ti2Al", "space_group": "P6_3/mmc", "share_of_atoms": 0.75, "formation_energy_eV_per_atom": -0.34, "structure_is_by_analogy": true}, {"formula": "Ti", "share_of_atoms": 0.25}], "energy_above_that_mixture_meV_per_atom": -41}, "measured": ["The measured enthalpy of formation is −0.26 eV per atom, taken here to be of the form with space group P6_3/mmc (quoted by Zope and Mishin, arXiv:cond-mat/0306298, 2003).", "The measured bulk modulus is 113 GPa, from the elastic constants, on a single crystal (quoted by Zeng et al., Materials, 2018).", "The measured isotropic shear modulus is 59 GPa, from the elastic constants, on a single crystal (quoted by Zeng et al., Materials, 2018).", "The measured isotropic Young's modulus is 151 GPa, from the elastic constants, on a single crystal (quoted by Zeng et al., Materials, 2018).", "The measured Debye temperature is 495 K, from the low-temperature heat capacity, on a polycrystal (Collings et al., Technical Report AFML-TR-72-171, 1972).", "The measured elastic constants are C₁₁ = 183.2 GPa, C₁₂ = 89 GPa, C₁₃ = 62.6 GPa, C₃₃ = 225.1 GPa and C₄₄ = 64.1 GPa, by rectangular parallelepiped resonance, on a single crystal (quoted by Zeng et al., Materials, 2018).", "A measured enthalpy of formation is usually for about 298 K, and from the elements in their standard states. It includes zero-point motion and the heat that the compound and its elements take up from 0 K, which a calculated formation energy leaves out.", "Measured: band gap 0 eV (metallic, no gap).", "Measured: density 4.3 g/cm³ (α2, DO19).", "Measured: density 4.28 g/cm³ (α2).", "Measured: density 4.2 g/cm³.", "Measured: formation enthalpy -0.26222 eV/atom (from fcc Al and alpha-Ti).", "Measured: formation enthalpy -0.255 eV/atom (298 K).", "Measured: formation enthalpy -100 kJ/mol.", "Measured: volume 16.72 Å³/atom (300 K, diffraction)."], "notes_on_the_results": {"notes": ["Learned potentials relaxed some other structures of this formula and put them higher, and DFT didn't calculate them, so one may still be lower. The nearest are in space groups Pm-3m and I4/mmm, and are estimated to lie about 20 and 25 meV per atom higher.", "The relaxed crystal is itself among the listed phases, one from the Materials Project, and the Materials Project or the COD lists a sample in its space group.", "No lower state came from starting with parallel spins."]}, "run_times": {"relaxation_and_ground_state": ["r²SCAN single point, 5 runs (8 atoms): from 3 s (288 k-points, light settings) to 20 s (288 k-points, spin-polarised, light settings) on 4 vCPUs (AMD EPYC), summing to 42 s.", "r²SCAN relaxation (8 atoms, 392 k-points, 4 steps): 14 s on 4 vCPUs (AMD EPYC).", "r²SCAN single point with band energies (8 atoms, 441 k-points, bands at 152 k-points): 13 s on 4 vCPUs (AMD EPYC).", "Together these used 4.6 vCPU-minutes."]}}